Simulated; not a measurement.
{"material": "amorphous SiO₂/largely crystalline HfO₂ with an oxide layer of 50% Hg and 50% Yb", "family": "dipole layers between amorphous silica and largely crystalline hafnia", "design": {"dopant": "Yb", "codopant": "Hg", "share": 50}, "added_cations_1e14_per_cm2": {"Hg": 3.63, "Yb": 3.63}, "method": "Learned potentials made this structure. NEP89 quenched the two films, and PET-MAD relaxed them, and then, with every mass set to 25 u, melted the middle of the stack at 5000 K, held it at 3200 K for 4.5 ps, cooled it to 1400 K in 9 ps and then to 100 K, and relaxed it. r²SCAN in VASP at 420 eV (PAW, Γ point, dipole correction) then relaxed it for up to 12 steps, towards 0.12 eV/Å. Atoms tagged 0 stayed where the potentials put them, and those tagged 2 moved as one body. A threshold shift is the vacuum step of a blank, which is the same stack with a layer of HfO₂, less this stack's. The learned potential is poor for open 4f shells, so it melted Lu in place of Yb, and only the DFT relaxation tells the two apart. There Yb is trivalent, with its 4f electrons held in the core, so their levels are left out of the gap. Our DFT code has no PAW file of Eu, Gd or Yb with 4f in the core, so VASP calculated these cells. The undoped ones are our DFT code's.", "check_against_measurements": "This method missed its check: for six elements, differences between mean shifts were 0.32 V off, where 0.25 was allowed and predicting no change gives 0.44. That supports a large change's direction, and not its size. The other quantities are unchecked. No measured shift was compared for Hg. No measured shift was compared for Yb.", "limits": "There is no silicon channel, gate metal or fixed charge, and the layer was put at the interface by hand. The potentials have no explicit long-range electrostatics. PET-MAD's energies favour large dipoles more than r²SCAN's do, so it probably exaggerates differences between layers. The slab's free faces can set its gap. The melt's height is fixed by an assumed volume for each oxide, which the added thickness mostly repeats.", "note": "This is one small glass. Its step scatters from glass to glass by 0.6 to 1.2 V, depending on the layer, so only the mean of many is a prediction. A state's shares are of its weight inside VASP's PAW spheres, and another division would give other shares.", "zero_of_the_shifts": "The blank only adds HfO₂ to HfO₂, which should shift nothing, yet its vacuum step lies 0.26 ± 0.05 V from that of the stack with no layer, for an unknown cause. So the zero of these shifts is unsure by about that much, and those from the blank were mostly more negative than the measured ones.", "r2SCAN": {"vacuum_step_hafnia_less_silica_eV": -2.409, "slab_gap_eV": 0.981, "highest_filled_state_shares": {"O": 0.88, "Si": 0.01, "Hf": 0.01, "Yb": 0.02, "Hg": 0.08}, "lowest_empty_state_shares": {"O": 0.44, "Si": 0.0, "Hf": 0.11, "Yb": 0.01, "Hg": 0.44}, "threshold_shift_V": 0.783, "largest_force_left_eV_per_angstrom": 0.154, "dopants": {"Hg": {"effective_coordination_number": 3.4, "oxygen_bond_angstrom": 2.237, "share_of_its_oxygens_on_Si": 0.42, "share_of_its_oxygens_on_Hf": 0.67}, "Yb": {"effective_coordination_number": 5.44, "oxygen_bond_angstrom": 2.211, "share_of_its_oxygens_on_Si": 0.5, "share_of_its_oxygens_on_Hf": 0.6}}, "Si_O_Si_bridges": 41, "oxygens_on_one_Si": 14, "O_O_bonds": 0}, "structure_from_the_learned_potentials": {"cell_angstrom": [10.5, 10.5, 29.0], "elements": "O O O Si O Si Si Si O O O O O O Si O Si Si O O O O O O Si O Si O O Si Si Si O Si O O O Si Si O O O O O O O O Si O O O Si O Si O O O O O O Si O Si O Si O Si O Si O Si O O O O O O O Hf O O O O O O Hf Hf Hf O Hf O Hf O O Hf O O O O O O O O O O Hf O O Hf O O O O Hf O Hf Hf O O O O Hf O Hf O O Hf O O O Hf Hf O O Hf Hf Hf Hf O Hf Hf O O Hf Yb Hg O Hg O O Yb Hg Yb O Hg Yb O O O O O O", "tags": "101000111111111001111000110001010101111100111011101011100000001001110000112112112122122211111222121211211222112211112222212112211111212222212221111111111111111111", "positions_angstrom": [[6.343, 8.18, 11.217], [4.009, 0.845, 5.699], [3.219, 10.408, 16.378], [4.506, 9.771, 5.814], [3.148, 3.468, 6.166], [2.521, 4.906, 6.762], [3.329, 5.242, 9.737], [9.255, 2.912, 9.224], [8.556, 7.35, 12.315], [9.658, 5.654, 10.632], [0.898, 0.986, 14.341], [7.746, 0.105, 11.516], [1.804, 5.593, 10.075], [7.352, 3.953, 15.053], [5.108, 1.765, 12.396], [4.399, 2.02, 8.059], [7.486, 9.611, 6.005], [3.998, 2.24, 9.674], [8.416, 3.75, 19.255], [2.57, 1.572, 10.032], [1.413, 6.57, 15.029], [7.993, 0.663, 5.864], [10.472, 0.589, 6.248], [8.596, 8.468, 5.591], [7.296, 9.401, 10.568], [7.023, 5.825, 10.622], [9.773, 7.464, 6.147], [3.448, 8.718, 5.102], [9.188, 4.302, 8.276], [1.284, 2.044, 10.912], [3.411, 1.947, 6.761], [8.367, 5.926, 11.573], [0.634, 7.739, 5.257], [8.688, 4.755, 14.356], [2.069, 1.305, 7.419], [0.751, 0.634, 11.601], [0.939, 6.214, 12.44], [2.925, 7.0, 14.638], [0.63, 6.373, 10.898], [8.216, 2.638, 10.478], [2.666, 6.396, 6.054], [0.243, 10.16, 8.644], [8.628, 8.862, 9.778], [3.876, 3.789, 10.124], [8.839, 6.262, 15.025], [9.349, 5.873, 6.074], [6.105, 9.97, 9.605], [10.483, 0.65, 13.023], [0.512, 7.874, 10.198], [8.902, 1.745, 8.142], [5.065, 1.681, 10.757], [9.834, 4.478, 6.787], [4.36, 6.256, 10.524], [7.996, 1.704, 11.816], [0.228, 2.671, 9.824], [1.863, 9.152, 6.943], [10.144, 7.732, 7.723], [6.03, 9.548, 5.232], [9.42, 3.087, 5.982], [0.948, 4.583, 6.936], [9.185, 1.55, 6.542], [3.348, 5.159, 8.12], [5.837, 6.887, 10.306], [7.209, 9.273, 7.568], [2.166, 7.961, 5.828], [4.529, 0.416, 13.09], [10.125, 8.674, 9.099], [9.276, 1.762, 12.804], [1.078, 0.036, 7.304], [4.611, 9.432, 7.411], [5.838, 8.989, 8.366], [5.655, 7.423, 8.754], [9.76, 6.319, 18.701], [4.516, 4.723, 17.245], [1.75, 4.39, 23.845], [2.44, 3.247, 15.352], [3.519, 7.106, 19.081], [4.189, 0.881, 23.895], [8.719, 8.153, 14.116], [0.595, 4.417, 20.306], [1.785, 2.644, 21.888], [5.031, 1.678, 15.862], [1.749, 0.89, 23.842], [7.002, 7.885, 23.846], [3.447, 2.38, 18.438], [5.627, 4.384, 22.372], [0.378, 4.387, 22.37], [8.295, 6.133, 23.47], [8.984, 2.118, 16.849], [8.286, 5.636, 19.742], [8.191, 4.851, 12.789], [1.481, 6.19, 19.484], [8.376, 1.182, 19.852], [4.192, 4.383, 23.896], [5.626, 0.882, 22.373], [9.44, 0.886, 23.898], [5.229, 9.401, 17.851], [1.787, 9.635, 21.888], [4.244, 2.867, 13.213], [9.442, 4.385, 23.895], [6.888, 8.394, 14.733], [2.932, 10.136, 18.959], [9.758, 2.638, 22.08], [6.403, 1.858, 17.877], [6.721, 6.364, 18.867], [8.293, 9.633, 23.471], [9.763, 9.638, 22.082], [4.51, 2.633, 22.082], [9.751, 2.008, 18.652], [1.548, 3.071, 12.096], [7.037, 6.136, 21.886], [9.761, 6.136, 22.076], [3.029, 4.645, 19.657], [2.668, 3.902, 17.132], [9.588, 8.626, 15.962], [4.517, 0.813, 17.725], [8.292, 2.635, 23.472], [4.512, 9.632, 22.08], [7.038, 9.63, 21.889], [7.001, 4.387, 23.842], [1.751, 7.884, 23.839], [7.072, 2.058, 15.968], [1.788, 6.132, 21.883], [1.102, 9.712, 19.375], [1.558, 5.508, 17.575], [4.512, 6.133, 22.079], [0.376, 0.889, 22.372], [5.523, 0.973, 20.264], [0.705, 1.14, 20.211], [5.785, 4.236, 20.241], [6.775, 2.406, 19.783], [2.048, 2.868, 19.871], [9.443, 7.883, 23.892], [9.76, 9.783, 13.52], [0.379, 7.884, 22.367], [5.63, 7.882, 22.372], [3.043, 6.132, 23.468], [3.042, 2.635, 23.471], [4.192, 7.882, 23.896], [4.829, 5.551, 18.965], [3.043, 9.632, 23.47], [7.035, 2.634, 21.889], [6.999, 0.884, 23.842], [3.363, 8.567, 17.513], [1.478, 4.501, 13.62], [5.31, 4.548, 14.401], [1.352, 8.216, 17.861], [5.066, 8.779, 13.862], [3.749, 7.358, 16.015], [6.694, 2.129, 12.686], [3.186, 1.295, 14.609], [7.275, 8.875, 16.975], [9.9, 0.285, 15.864], [1.012, 2.937, 18.159], [7.604, 9.504, 19.538], [0.027, 6.794, 16.604], [10.397, 0.138, 17.987], [10.099, 4.072, 14.571], [3.072, 8.281, 13.655], [3.542, 5.602, 13.998], [7.812, 0.4, 15.365], [0.641, 7.925, 20.313]]}, "structure_after_r2SCAN": {"cell_angstrom": [10.5, 10.5, 29.0], "elements": "O O O Si O Si Si Si O O O O O O Si O Si Si O O O O O O Si O Si O O Si Si Si O Si O O O Si Si O O O O O O O O Si O O O Si O Si O O O O O O Si O Si O Si O Si O Si O Si O O O O O O O Hf O O O O O O Hf Hf Hf O Hf O Hf O O Hf O O O O O O O O O O Hf O O Hf O O O O Hf O Hf Hf O O O O Hf O Hf O O Hf O O O Hf Hf O O Hf Hf Hf Hf O Hf Hf O O Hf Yb Hg O Hg O O Yb Hg Yb O Hg Yb O O O O O O", "tags": "101000111111111001111000110001010101111100111011101011100000001001110000112112112122122211111222121211211222112211112222212112211111212222212221111111111111111111", "positions_angstrom": [[6.361, 8.187, 11.199], [4.009, 0.845, 5.699], [3.452, 10.659, 16.228], [4.506, 9.771, 5.814], [3.148, 3.468, 6.166], [2.521, 4.906, 6.762], [3.35, 5.258, 9.727], [9.303, 2.911, 9.204], [8.637, 7.403, 12.158], [9.704, 5.649, 10.543], [0.998, 1.049, 14.287], [7.758, 0.123, 11.526], [1.84, 5.629, 10.085], [7.384, 4.2, 14.995], [5.208, 1.942, 12.338], [4.399, 2.02, 8.059], [7.486, 9.611, 6.005], [4.059, 2.262, 9.658], [8.563, 4.091, 19.021], [2.671, 1.535, 10.062], [1.328, 7.067, 14.94], [7.993, 0.663, 5.864], [10.472, 0.589, 6.248], [8.596, 8.468, 5.591], [7.313, 9.429, 10.547], [7.056, 5.836, 10.56], [9.773, 7.464, 6.147], [3.448, 8.718, 5.102], [9.188, 4.302, 8.276], [1.342, 2.026, 10.852], [3.411, 1.947, 6.761], [8.417, 5.951, 11.465], [0.634, 7.739, 5.257], [8.75, 4.905, 14.288], [2.069, 1.305, 7.419], [0.772, 0.62, 11.522], [0.9, 6.265, 12.407], [2.856, 7.303, 14.464], [0.644, 6.415, 10.849], [8.317, 2.646, 10.504], [2.666, 6.396, 6.054], [0.243, 10.16, 8.644], [8.629, 8.886, 9.757], [3.858, 3.798, 10.121], [8.92, 6.415, 14.952], [9.349, 5.873, 6.074], [6.096, 9.98, 9.609], [10.592, 0.674, 12.975], [0.522, 7.91, 10.182], [8.902, 1.745, 8.142], [5.214, 1.81, 10.709], [9.834, 4.478, 6.787], [4.389, 6.249, 10.542], [8.069, 1.716, 11.826], [0.307, 2.67, 9.76], [1.863, 9.152, 6.943], [10.144, 7.732, 7.723], [6.03, 9.548, 5.232], [9.42, 3.087, 5.982], [0.948, 4.583, 6.936], [9.185, 1.55, 6.542], [3.348, 5.159, 8.12], [5.854, 6.886, 10.286], [7.209, 9.273, 7.568], [2.166, 7.961, 5.828], [4.58, 0.618, 13.028], [10.124, 8.688, 9.079], [9.339, 1.744, 12.839], [1.078, 0.036, 7.304], [4.611, 9.432, 7.411], [5.838, 8.989, 8.366], [5.655, 7.423, 8.754], [9.803, 6.715, 18.633], [4.601, 5.109, 17.033], [1.912, 4.811, 23.587], [2.478, 3.447, 15.224], [3.641, 7.49, 18.868], [4.351, 1.302, 23.637], [8.783, 8.197, 13.914], [0.775, 4.809, 20.068], [1.947, 3.064, 21.63], [5.061, 2.027, 15.733], [1.911, 1.311, 23.583], [7.164, 8.305, 23.588], [3.519, 2.766, 18.187], [5.789, 4.805, 22.114], [0.54, 4.807, 22.111], [8.457, 6.554, 23.211], [9.031, 2.335, 16.616], [8.294, 5.997, 19.546], [8.242, 4.943, 12.731], [1.653, 6.57, 19.317], [8.454, 1.472, 19.552], [4.354, 4.804, 23.638], [5.788, 1.303, 22.115], [9.601, 1.307, 23.639], [5.514, 9.733, 17.791], [1.949, 10.055, 21.629], [4.352, 3.088, 13.107], [9.604, 4.806, 23.637], [6.916, 8.491, 14.259], [3.12, 10.495, 18.755], [9.92, 3.058, 21.821], [6.478, 2.231, 17.688], [6.806, 6.873, 18.65], [8.455, 10.054, 23.213], [9.925, 10.059, 21.824], [4.672, 3.054, 21.824], [9.88, 2.328, 18.356], [1.592, 3.021, 12.083], [7.199, 6.556, 21.628], [9.923, 6.556, 21.818], [3.214, 5.019, 19.455], [2.743, 4.279, 16.905], [9.3, 8.825, 15.992], [4.588, 1.223, 17.578], [8.454, 3.056, 23.214], [4.673, 10.053, 21.821], [7.2, 10.05, 21.63], [7.163, 4.808, 23.584], [1.913, 8.304, 23.581], [7.088, 2.298, 15.753], [1.95, 6.552, 21.625], [1.27, 10.109, 19.179], [1.643, 5.879, 17.429], [4.674, 6.553, 21.821], [0.538, 1.309, 22.114], [5.64, 1.409, 20.017], [0.849, 1.542, 19.967], [6.029, 4.702, 19.971], [6.936, 2.869, 19.526], [2.138, 3.28, 19.637], [9.605, 8.304, 23.634], [9.884, 9.815, 13.535], [0.54, 8.305, 22.109], [5.792, 8.303, 22.114], [3.204, 6.553, 23.21], [3.203, 3.055, 23.212], [4.353, 8.303, 23.638], [4.929, 5.953, 18.72], [3.205, 10.052, 23.212], [7.197, 3.054, 21.631], [7.16, 1.304, 23.584], [3.426, 8.9, 17.293], [1.505, 4.558, 13.484], [5.295, 4.812, 14.282], [1.48, 8.631, 17.628], [5.05, 8.853, 13.385], [3.773, 7.735, 15.787], [6.797, 2.215, 12.718], [3.235, 1.523, 14.458], [7.116, 9.054, 16.478], [9.856, 0.434, 15.714], [1.09, 3.322, 17.93], [7.155, 10.193, 19.246], [0.031, 7.114, 16.535], [10.531, 0.46, 17.789], [10.15, 4.197, 14.494], [3.017, 8.468, 13.354], [3.4, 5.796, 14.024], [7.742, 0.565, 15.284], [0.828, 8.33, 20.076]]}, "run_times": ["melt and quench of 2 cells with the learned potential PET-MAD, 64 runs (162 atoms): 2,066 to 5,110 s each on 4 vCPUs (AMD EPYC, Intel Xeon).", "r²SCAN relaxation in VASP, 114 runs (162 atoms): 1,235 to 19,064 s each on 16 vCPUs (AMD EPYC, Intel Xeon).", "HSE06 single point in VASP, 3 runs (162 atoms): 1,603 to 1,974 s each on 16 vCPUs (AMD EPYC)."]}